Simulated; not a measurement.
{"formula": "IrSbAs", "space_group": "P2_1/c", "property": "Seebeck coefficient against doping and temperature", "of": {"carriers": "electrons"}, "method": {"name": "Boltzmann equation at a constant relaxation time, on HSE06's bands with spin–orbit coupling, as our own script fitted them to its levels and r²SCAN's", "program": "The DFT code and BoltzTraP2 26.3.1", "known_error": "In our tests on 16 doped crystals with gaps under 1 eV in r²SCAN, it missed 66 measured coefficients by 20 μV/K in the median, and nine in ten by under 70."}, "notes": ["Each mass is that of one parabolic band with as many electrons and the same conductivity or Seebeck coefficient. Those are of the electrons alone, and count the undoped crystal's own among them.", "The values without an axis are for grains of all orientations side by side. In so low a symmetry the axes are the conductivity's principal ones, which are found anew at each doping and temperature.", "While one sign of carrier conducts, the coefficient depends on how the relaxation time changes with energy, and not on its length. The second set of values has scattering in proportion to the density of states, which in doped crystals missed measurements by more, nearly always falling short, and sometimes had the wrong sign.", "Doping only moves the Fermi level in the static crystal's bands, which is crude at 10²¹ per cm³. Phonon drag and polarons are left out, and whether the crystal can be so doped or so heated isn't calculated."], "caution": "Some of these results are doubtful; see the notes after them.", "structure": {"cell": {"a": 6.383, "b": 6.344, "c": 6.442, "beta": 113.64}, "sites": [["Ir", "4e", 0.2153, 0.008, 0.204], ["Sb", "4e", 0.3459, 0.6276, 0.1301], ["As", "4e", 0.1524, 0.136, 0.8226]], "relaxed_in": "r²SCAN", "starting_structure": "a calculated one from the Alexandria database"}, "values": {"net_doping_per_cm3": [1e+18, 1e+19, 1e+20, 1e+21], "seebeck_coefficient_microvolt_per_K": {"300 K": [-486, -307, -199, -100], "600 K": [-705, -508, -322, -159], "900 K": [-724, -574, -378, -192]}, "seebeck_coefficient_with_scattering_by_density_of_states_microvolt_per_K": {"300 K": [-359, -168, -7, -25], "600 K": [-519, -322, -136, -48], "900 K": [-575, -417, -227, -98]}, "seebeck_coefficient_by_axis_microvolt_per_K": {"best conducting": {"300 K": [-452, -270, -206, -98], "600 K": [-707, -511, -324, -152], "900 K": [-705, -569, -373, -183]}, "second": {"300 K": [-476, -298, -161, -106], "600 K": [-681, -484, -304, -166], "900 K": [-755, -586, -389, -200]}, "third": {"300 K": [-586, -401, -238, -99], "600 K": [-728, -531, -338, -162], "900 K": [-718, -568, -374, -196]}}, "conductivity_over_relaxation_time_1e18_per_ohm_m_s": {"300 K": [0.056, 0.52, 3.8, 26], "600 K": [0.03, 0.3, 2.9, 24], "900 K": [0.026, 0.25, 2.5, 23]}, "conductivity_over_relaxation_time_by_axis_1e18_per_ohm_m_s": {"best conducting": {"300 K": [0.071, 0.65, 4.4, 33], "600 K": [0.036, 0.35, 3.4, 29], "900 K": [0.031, 0.29, 2.9, 26]}, "second": {"300 K": [0.066, 0.62, 4.0, 24], "600 K": [0.029, 0.29, 2.6, 23], "900 K": [0.024, 0.24, 2.3, 22]}, "third": {"300 K": [0.03, 0.31, 3.1, 20], "600 K": [0.027, 0.27, 2.6, 20], "900 K": [0.023, 0.22, 2.2, 20]}}, "undoped_seebeck_coefficient_microvolt_per_K": {"600 K": 432, "900 K": 306}, "undoped_seebeck_coefficient_with_scattering_by_density_of_states_microvolt_per_K": {"600 K": 176, "900 K": 280}, "undoped_seebeck_coefficient_by_axis_microvolt_per_K": {"best conducting": {"600 K": 631, "900 K": 444}, "second": {"600 K": 407, "900 K": 312}, "third": {"600 K": -98, "900 K": -57}}, "undoped_conductivity_over_relaxation_time_1e18_per_ohm_m_s": {"600 K": 7.8e-05, "900 K": 0.0089}, "undoped_conductivity_over_relaxation_time_by_axis_1e18_per_ohm_m_s": {"best conducting": {"600 K": 0.00012, "900 K": 0.013}, "second": {"600 K": 7.1e-05, "900 K": 0.008}, "third": {"600 K": 4.2e-05, "900 K": 0.0052}}, "undoped_carriers_of_each_sign_per_cm3": {"600 K": 810000000000000.0, "900 K": 1.1e+17}, "fermi_level_above_the_conduction_band_bottom_eV": {"300 K": [-0.07, 0.0, 0.07, 0.17], "600 K": [-0.25, -0.13, -0.01, 0.14], "900 K": [-0.46, -0.28, -0.1, 0.11]}, "conductivity_mass_in_electron_masses": {"300 K": [0.51, 0.54, 0.73, 1.1], "600 K": [0.93, 0.93, 0.98, 1.2], "900 K": [1.1, 1.1, 1.1, 1.2]}, "seebeck_mass_in_electron_masses": {"300 K": [0.94, 1.1, 2.1, 3.6], "600 K": [2.6, 2.6, 2.8, 3.3], "900 K": [2.9, 2.9, 2.9, 3.0]}, "highest_power_factor_over_relaxation_time_1e10_W_per_m_K2_s": {"300 K": 27, "600 K": 61, "900 K": 84}, "doping_at_that_power_factor_per_cm3": {"300 K": 7e+20, "600 K": 1e+21, "900 K": 1e+21}, "seebeck_coefficient_at_that_power_factor_microvolt_per_K": {"300 K": -118, "600 K": -159, "900 K": -192}, "gap_of_these_bands_eV": 1.22}, "ground_state": {"method": "r²SCAN", "program": "dft", "energy_above_hull_meV_per_atom": 0, "magnetic_order": "none"}, "notes_on_the_results": {"notes": ["The bands are r²SCAN's, corrected by a fit to HSE06's own levels at 39 k-points. Near the edges the fit misses a point that is left out of it by about 7 meV, on average.", "The bands have a gap of 1.22 eV, against a gap of 0.90 eV in r²SCAN with spin–orbit coupling.", "Within 0.3 eV of their bottom, the conduction bands have minima at the zone-boundary point k = (0.5, 0.5, −0.5) (one valley), at a point near k = (0.1, 0, 0.08) (2 valleys, 0.09 eV higher) and at a point near k = (0.27, 0.5, 0.25) (2 valleys, 0.20 eV higher). Here k is in the reciprocal axes of the conventional cell. Valleys with a barrier of under 15 meV between them count as one. Where two bands cross, the interpolation can make the crossing look like a valley.", "The sums count the calculated bands' states within 1.2 eV of the band edges, with BoltzTraP2's limit on the Fermi function's argument (fd._FD_XMAX) set to 60. For the second set, our script finds the mean squared velocity at each energy in bins of 0.005 meV, on up to eight randomly shifted k-meshes.", "BoltzTraP2 interpolated the bands from 585 k-points that symmetry leaves distinct, and misses further points near the edges by about 1 meV. As a check, the sums were repeated with those further points in the interpolation, with other random shifts. That changes the given tables of Seebeck coefficients and conductivities by 1% or less, with a coefficient's size taken as at least 86 μV/K and at most 500.", "The undoped crystal's own electrons and holes change the coefficient by 10 μV/K or more up to 10¹⁸ per cm³ at 900 K, and the second set's often at heavier doping and lower temperature too. Those values hang on the gap, and on giving electrons and holes the same relaxation time.", "The undoped values hang on the gap, and the coefficient above all on the assumption that electrons and holes have the same relaxation time. At 600 K they hold only for a perfect crystal, since a real one's defects can outnumber so few carriers. At 300 K so few carriers cross the gap that they aren't given.", "The highest power factor is sought among the dopings of 10¹⁷ to 10²¹ per cm³ that give the coefficient the carriers' own sign, and leave the Fermi level within 0.5 eV of the gap. At 600 and 900 K it is still rising at one of those limits.", "The remaining notes are on the crystal's structure and ground state.", "Without spin–orbit coupling, a narrow gap in r²SCAN of a compound of Sb, Te, Hg or Tl can be too wide as well as too narrow."]}, "run_times": {"this_property": ["r²SCAN+SOC single point with band energies, 12 runs (12 atoms, 72 k-points): from 15 s (bands at 9 k-points) to 95 s (bands at 71 k-points) on 16 vCPUs, summing to 7.0 min.", "Gaussian-process model of a hybrid's correction to the bands, 3 runs: 2 s each on 4 vCPUs (AMD EPYC), summing to 6 s.", "HSE06+SOC single point with band energies, 4 runs (12 atoms, 20 k-points, light settings): from 67 s to 92 s (both of those: bands at 6 k-points) on 32 vCPUs (Intel Xeon), summing to 5.6 min.", "BoltzTraP2, band interpolation and Boltzmann transport, 2 runs (12 atoms, 9 bands): 19 s (621 irreducible k-points) and 20 s (585 irreducible k-points) on 4 vCPUs (AMD EPYC).", "BoltzTraP2, band interpolation and search for valleys (12 atoms, 9 bands, 585 irreducible k-points): 4 s on 4 vCPUs (AMD EPYC).", "Together these used 4.9 vCPU-hours."]}}